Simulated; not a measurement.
{"series": "A molecule breaks one of a surface atom's bonds (the etchant: H₂O; the proton's relay: H₂O; the surface: Ge(111), with one X on each top Ge atom; the site: 1; the bond: to X; the atom's end groups: X; the atom's bonds to the solid: 3)", "what_changes": "the halogen X", "about": "These values are gathered from the members' own records, and the series may have further members that aren't given here. A pair of members is compared in the methods that have both. The methods disagree on it if two put it in opposite orders, each by more than any stated margin, and it's otherwise too close to tell if one is within that margin. Signs are counted likewise. A percentage is null where the mean size is within the margin. Agreement between methods doesn't show that they're right.", "quantities": [{"quantity": "the barrier from the lowest earlier minimum on the surface to the saddle, in eV", "methods_and_checks": ["Plane-wave PAW DFT on slabs in the DFT code, with no zero-point terms. A learned potential proposed the structures, r²SCAN+rVV10 converged them, and any other method is a single point on those. Where 17 saddles from the same search were set against experiments, mostly for small molecules on silicon and metals, r²SCAN+rVV10's energy from the gas was off by 0.38 eV on average (70% of their mean size), and too low in 16. Against seven measured activation energies of eliminations from silanes, halodisilanes and germanes in the gas, r²SCAN+rVV10 with zero-point terms was off by 0.18 eV on average (8%), and missed our mark on the changes between like reactions (0.28 eV off, or about 100% of their mean size). On those molecules ωB97M-V (7%) and CCSD(T) (5%) met our marks. The highest step of one atom's removal didn't predict the measured activation energies of eight whole etches of Si and SiO₂, and missed our mark. Three of those, all by halogens or their atoms, had a stage for which no path to a stable product was found, and the other five were off by 0.8 eV on average (about 80%). RPBE has no dispersion term, so can put a state that dispersion binds, as it does a large adsorbed molecule, far too high. The methods' agreement is therefore also counted without it. A value “on a cluster” is a hybrid's on the slab, corrected to the named method on a cluster that is cut from it, and so isn't independent of that hybrid's."], "members": [{"member": "F", "r²SCAN+rVV10": 0.19, "CCSD(T) on a cluster": 0.15, "HSE06-D3(BJ)": 0.2, "rev-vdW-DF2": 0.16, "RPBE": 0.21, "ωB97M-V": 0.16}, {"member": "Br", "note": "Its own record lists a doubt.", "r²SCAN+rVV10": 1.23, "CCSD(T) on a cluster": 1.53, "HSE06-D3(BJ)": 1.39, "rev-vdW-DF2": 1.23, "RPBE": 2.03, "ωB97M-V": 1.43}], "agreement": {"margin": 0.03, "all methods but CCSD(T) on a cluster and RPBE": {"on_each_member's_sign": {"agree": 2, "disagree": 0}, "on_each_pair's_order": {"agree": 1, "disagree": 0}}, "all methods": {"on_each_member's_sign": {"agree": 2, "disagree": 0}, "on_each_pair's_order": {"agree": 1, "disagree": 0}}, "HSE06-D3(BJ) against r²SCAN+rVV10": {"on_each_member's_sign": {"agree": 2, "disagree": 0}, "on_each_pair's_order": {"agree": 1, "disagree": 0}, "mean_difference": 0.085, "mean_absolute_difference_as_percent_of_the_mean_size": 12.0, "mean_absolute_difference_in_changes_between_members_as_percent_of_their_mean_size": 14.4}, "rev-vdW-DF2 against r²SCAN+rVV10": {"on_each_member's_sign": {"agree": 2, "disagree": 0}, "on_each_pair's_order": {"agree": 1, "disagree": 0}, "mean_difference": -0.015, "mean_absolute_difference_as_percent_of_the_mean_size": 2.1, "mean_absolute_difference_in_changes_between_members_as_percent_of_their_mean_size": 2.9}, "ωB97M-V against r²SCAN+rVV10": {"on_each_member's_sign": {"agree": 2, "disagree": 0}, "on_each_pair's_order": {"agree": 1, "disagree": 0}, "mean_difference": 0.085, "mean_absolute_difference_as_percent_of_the_mean_size": 16.2, "mean_absolute_difference_in_changes_between_members_as_percent_of_their_mean_size": 22.1}, "CCSD(T) on a cluster against r²SCAN+rVV10": {"on_each_member's_sign": {"agree": 2, "disagree": 0}, "on_each_pair's_order": {"agree": 1, "disagree": 0}, "mean_difference": 0.13, "mean_absolute_difference_as_percent_of_the_mean_size": 23.9, "mean_absolute_difference_in_changes_between_members_as_percent_of_their_mean_size": 32.7}, "RPBE against r²SCAN+rVV10": {"on_each_member's_sign": {"agree": 2, "disagree": 0}, "on_each_pair's_order": {"agree": 1, "disagree": 0}, "mean_difference": 0.41, "mean_absolute_difference_as_percent_of_the_mean_size": 57.7, "mean_absolute_difference_in_changes_between_members_as_percent_of_their_mean_size": 75.0}}}, {"quantity": "the largest rise on the whole way from the reactants to the products, any desorption included, in eV", "methods_and_checks": ["Plane-wave PAW DFT on slabs in the DFT code, with no zero-point terms. A learned potential proposed the structures, r²SCAN+rVV10 converged them, and any other method is a single point on those. Where 17 saddles from the same search were set against experiments, mostly for small molecules on silicon and metals, r²SCAN+rVV10's energy from the gas was off by 0.38 eV on average (70% of their mean size), and too low in 16. Against seven measured activation energies of eliminations from silanes, halodisilanes and germanes in the gas, r²SCAN+rVV10 with zero-point terms was off by 0.18 eV on average (8%), and missed our mark on the changes between like reactions (0.28 eV off, or about 100% of their mean size). On those molecules ωB97M-V (7%) and CCSD(T) (5%) met our marks. The highest step of one atom's removal didn't predict the measured activation energies of eight whole etches of Si and SiO₂, and missed our mark. Three of those, all by halogens or their atoms, had a stage for which no path to a stable product was found, and the other five were off by 0.8 eV on average (about 80%). RPBE has no dispersion term, so can put a state that dispersion binds, as it does a large adsorbed molecule, far too high. The methods' agreement is therefore also counted without it. A value “on a cluster” is a hybrid's on the slab, corrected to the named method on a cluster that is cut from it, and so isn't independent of that hybrid's."], "members": [{"member": "F", "note": "It includes the relay's own desorption.", "r²SCAN+rVV10": 1.43, "CCSD(T) on a cluster": 1.09, "HSE06-D3(BJ)": 1.13, "rev-vdW-DF2": 1.27, "RPBE": 0.39, "ωB97M-V": 1.19}, {"member": "Br", "note": "Its own record lists a doubt.", "r²SCAN+rVV10": 1.23, "CCSD(T) on a cluster": 1.53, "HSE06-D3(BJ)": 1.39, "rev-vdW-DF2": 1.23, "RPBE": 2.03, "ωB97M-V": 1.43}], "agreement": {"margin": 0.03, "all methods but CCSD(T) on a cluster and RPBE": {"on_each_member's_sign": {"agree": 2, "disagree": 0}, "on_each_pair's_order": {"agree": 0, "disagree": 1}}, "all methods": {"on_each_member's_sign": {"agree": 2, "disagree": 0}, "on_each_pair's_order": {"agree": 0, "disagree": 1}}, "HSE06-D3(BJ) against r²SCAN+rVV10": {"on_each_member's_sign": {"agree": 2, "disagree": 0}, "on_each_pair's_order": {"agree": 0, "disagree": 1}, "mean_difference": -0.07, "mean_absolute_difference_as_percent_of_the_mean_size": 17.3, "mean_absolute_difference_in_changes_between_members_as_percent_of_their_mean_size": 230.0}, "rev-vdW-DF2 against r²SCAN+rVV10": {"on_each_member's_sign": {"agree": 2, "disagree": 0}, "on_each_pair's_order": {"agree": 1, "disagree": 0}, "mean_difference": -0.08, "mean_absolute_difference_as_percent_of_the_mean_size": 6.0, "mean_absolute_difference_in_changes_between_members_as_percent_of_their_mean_size": 80.0}, "ωB97M-V against r²SCAN+rVV10": {"on_each_member's_sign": {"agree": 2, "disagree": 0}, "on_each_pair's_order": {"agree": 0, "disagree": 1}, "mean_difference": -0.02, "mean_absolute_difference_as_percent_of_the_mean_size": 16.5, "mean_absolute_difference_in_changes_between_members_as_percent_of_their_mean_size": 220.0}, "CCSD(T) on a cluster against r²SCAN+rVV10": {"on_each_member's_sign": {"agree": 2, "disagree": 0}, "on_each_pair's_order": {"agree": 0, "disagree": 1}, "mean_difference": -0.02, "mean_absolute_difference_as_percent_of_the_mean_size": 24.1, "mean_absolute_difference_in_changes_between_members_as_percent_of_their_mean_size": 320.0}, "RPBE against r²SCAN+rVV10": {"on_each_member's_sign": {"agree": 2, "disagree": 0}, "on_each_pair's_order": {"agree": 0, "disagree": 1}, "mean_difference": -0.12, "mean_absolute_difference_as_percent_of_the_mean_size": 69.2, "mean_absolute_difference_in_changes_between_members_as_percent_of_their_mean_size": 920.0}}}, {"quantity": "the saddle's energy from the gas, in eV", "methods_and_checks": ["Plane-wave PAW DFT on slabs in the DFT code, with no zero-point terms. A learned potential proposed the structures, r²SCAN+rVV10 converged them, and any other method is a single point on those. Where 17 saddles from the same search were set against experiments, mostly for small molecules on silicon and metals, r²SCAN+rVV10's energy from the gas was off by 0.38 eV on average (70% of their mean size), and too low in 16. Against seven measured activation energies of eliminations from silanes, halodisilanes and germanes in the gas, r²SCAN+rVV10 with zero-point terms was off by 0.18 eV on average (8%), and missed our mark on the changes between like reactions (0.28 eV off, or about 100% of their mean size). On those molecules ωB97M-V (7%) and CCSD(T) (5%) met our marks. The highest step of one atom's removal didn't predict the measured activation energies of eight whole etches of Si and SiO₂, and missed our mark. Three of those, all by halogens or their atoms, had a stage for which no path to a stable product was found, and the other five were off by 0.8 eV on average (about 80%). RPBE has no dispersion term, so can put a state that dispersion binds, as it does a large adsorbed molecule, far too high. The methods' agreement is therefore also counted without it. A value “on a cluster” is a hybrid's on the slab, corrected to the named method on a cluster that is cut from it, and so isn't independent of that hybrid's."], "members": [{"member": "F", "r²SCAN+rVV10": -1.1, "CCSD(T) on a cluster": -0.79, "HSE06-D3(BJ)": -0.83, "rev-vdW-DF2": -0.99, "RPBE": 0.02, "ωB97M-V": -0.9}, {"member": "Br", "note": "Its own record lists a doubt.", "r²SCAN+rVV10": 0.69, "CCSD(T) on a cluster": 1.05, "HSE06-D3(BJ)": 0.91, "rev-vdW-DF2": 0.76, "RPBE": 1.93, "ωB97M-V": 0.94}], "agreement": {"margin": 0.03, "all methods but CCSD(T) on a cluster and RPBE": {"on_each_member's_sign": {"agree": 2, "disagree": 0}, "on_each_pair's_order": {"agree": 1, "disagree": 0}}, "all methods": {"on_each_member's_sign": {"agree": 1, "disagree": 0, "too_close_to_tell": 1}, "on_each_pair's_order": {"agree": 1, "disagree": 0}}, "HSE06-D3(BJ) against r²SCAN+rVV10": {"on_each_member's_sign": {"agree": 2, "disagree": 0}, "on_each_pair's_order": {"agree": 1, "disagree": 0}, "mean_difference": 0.245, "mean_absolute_difference_as_percent_of_the_mean_size": 27.4, "mean_absolute_difference_in_changes_between_members_as_percent_of_their_mean_size": 2.8}, "rev-vdW-DF2 against r²SCAN+rVV10": {"on_each_member's_sign": {"agree": 2, "disagree": 0}, "on_each_pair's_order": {"agree": 1, "disagree": 0}, "mean_difference": 0.09, "mean_absolute_difference_as_percent_of_the_mean_size": 10.1, "mean_absolute_difference_in_changes_between_members_as_percent_of_their_mean_size": 2.2}, "ωB97M-V against r²SCAN+rVV10": {"on_each_member's_sign": {"agree": 2, "disagree": 0}, "on_each_pair's_order": {"agree": 1, "disagree": 0}, "mean_difference": 0.225, "mean_absolute_difference_as_percent_of_the_mean_size": 25.1, "mean_absolute_difference_in_changes_between_members_as_percent_of_their_mean_size": 2.8}, "CCSD(T) on a cluster against r²SCAN+rVV10": {"on_each_member's_sign": {"agree": 2, "disagree": 0}, "on_each_pair's_order": {"agree": 1, "disagree": 0}, "mean_difference": 0.335, "mean_absolute_difference_as_percent_of_the_mean_size": 37.4, "mean_absolute_difference_in_changes_between_members_as_percent_of_their_mean_size": 2.8}, "RPBE against r²SCAN+rVV10": {"on_each_member's_sign": {"agree": 1, "disagree": 0, "too_close_to_tell": 1}, "on_each_pair's_order": {"agree": 1, "disagree": 0}, "mean_difference": 1.18, "mean_absolute_difference_as_percent_of_the_mean_size": 131.8, "mean_absolute_difference_in_changes_between_members_as_percent_of_their_mean_size": 6.7}}}, {"quantity": "the adsorption energy, in eV", "methods_and_checks": ["Plane-wave PAW DFT on slabs in the DFT code, with no zero-point terms. A learned potential proposed the structures, r²SCAN+rVV10 converged them, and any other method is a single point on those. Where 17 saddles from the same search were set against experiments, mostly for small molecules on silicon and metals, r²SCAN+rVV10's energy from the gas was off by 0.38 eV on average (70% of their mean size), and too low in 16. Against seven measured activation energies of eliminations from silanes, halodisilanes and germanes in the gas, r²SCAN+rVV10 with zero-point terms was off by 0.18 eV on average (8%), and missed our mark on the changes between like reactions (0.28 eV off, or about 100% of their mean size). On those molecules ωB97M-V (7%) and CCSD(T) (5%) met our marks. The highest step of one atom's removal didn't predict the measured activation energies of eight whole etches of Si and SiO₂, and missed our mark. Three of those, all by halogens or their atoms, had a stage for which no path to a stable product was found, and the other five were off by 0.8 eV on average (about 80%). RPBE has no dispersion term, so can put a state that dispersion binds, as it does a large adsorbed molecule, far too high. The methods' agreement is therefore also counted without it. A value “on a cluster” is a hybrid's on the slab, corrected to the named method on a cluster that is cut from it, and so isn't independent of that hybrid's."], "members": [{"member": "F", "r²SCAN+rVV10": -1.29, "CCSD(T) on a cluster": -0.94, "HSE06-D3(BJ)": -1.04, "rev-vdW-DF2": -1.15, "RPBE": -0.19, "ωB97M-V": -1.06}, {"member": "Br", "note": "Its own record lists a doubt.", "r²SCAN+rVV10": -0.54, "CCSD(T) on a cluster": -0.48, "HSE06-D3(BJ)": -0.48, "rev-vdW-DF2": -0.47, "RPBE": -0.1, "ωB97M-V": -0.49}], "agreement": {"margin": 0.03, "all methods but CCSD(T) on a cluster and RPBE": {"on_each_member's_sign": {"agree": 2, "disagree": 0}, "on_each_pair's_order": {"agree": 1, "disagree": 0}}, "all methods": {"on_each_member's_sign": {"agree": 2, "disagree": 0}, "on_each_pair's_order": {"agree": 1, "disagree": 0}}, "HSE06-D3(BJ) against r²SCAN+rVV10": {"on_each_member's_sign": {"agree": 2, "disagree": 0}, "on_each_pair's_order": {"agree": 1, "disagree": 0}, "mean_difference": 0.155, "mean_absolute_difference_as_percent_of_the_mean_size": 16.9, "mean_absolute_difference_in_changes_between_members_as_percent_of_their_mean_size": 25.3}, "rev-vdW-DF2 against r²SCAN+rVV10": {"on_each_member's_sign": {"agree": 2, "disagree": 0}, "on_each_pair's_order": {"agree": 1, "disagree": 0}, "mean_difference": 0.105, "mean_absolute_difference_as_percent_of_the_mean_size": 11.5, "mean_absolute_difference_in_changes_between_members_as_percent_of_their_mean_size": 9.3}, "ωB97M-V against r²SCAN+rVV10": {"on_each_member's_sign": {"agree": 2, "disagree": 0}, "on_each_pair's_order": {"agree": 1, "disagree": 0}, "mean_difference": 0.14, "mean_absolute_difference_as_percent_of_the_mean_size": 15.3, "mean_absolute_difference_in_changes_between_members_as_percent_of_their_mean_size": 24.0}, "CCSD(T) on a cluster against r²SCAN+rVV10": {"on_each_member's_sign": {"agree": 2, "disagree": 0}, "on_each_pair's_order": {"agree": 1, "disagree": 0}, "mean_difference": 0.205, "mean_absolute_difference_as_percent_of_the_mean_size": 22.4, "mean_absolute_difference_in_changes_between_members_as_percent_of_their_mean_size": 38.7}, "RPBE against r²SCAN+rVV10": {"on_each_member's_sign": {"agree": 2, "disagree": 0}, "on_each_pair's_order": {"agree": 1, "disagree": 0}, "mean_difference": 0.77, "mean_absolute_difference_as_percent_of_the_mean_size": 84.2, "mean_absolute_difference_in_changes_between_members_as_percent_of_their_mean_size": 88.0}}}, {"quantity": "the reaction energy, in eV", "methods_and_checks": ["Plane-wave PAW DFT on slabs in the DFT code, with no zero-point terms. A learned potential proposed the structures, r²SCAN+rVV10 converged them, and any other method is a single point on those. Where 17 saddles from the same search were set against experiments, mostly for small molecules on silicon and metals, r²SCAN+rVV10's energy from the gas was off by 0.38 eV on average (70% of their mean size), and too low in 16. Against seven measured activation energies of eliminations from silanes, halodisilanes and germanes in the gas, r²SCAN+rVV10 with zero-point terms was off by 0.18 eV on average (8%), and missed our mark on the changes between like reactions (0.28 eV off, or about 100% of their mean size). On those molecules ωB97M-V (7%) and CCSD(T) (5%) met our marks. The highest step of one atom's removal didn't predict the measured activation energies of eight whole etches of Si and SiO₂, and missed our mark. Three of those, all by halogens or their atoms, had a stage for which no path to a stable product was found, and the other five were off by 0.8 eV on average (about 80%). RPBE has no dispersion term, so can put a state that dispersion binds, as it does a large adsorbed molecule, far too high. The methods' agreement is therefore also counted without it. A value “on a cluster” is a hybrid's on the slab, corrected to the named method on a cluster that is cut from it, and so isn't independent of that hybrid's."], "members": [{"member": "F", "r²SCAN+rVV10": 0.14, "CCSD(T) on a cluster": 0.06, "HSE06-D3(BJ)": 0.09, "rev-vdW-DF2": 0.12, "RPBE": 0.19, "ωB97M-V": 0.12}, {"member": "Br", "note": "Its own record lists a doubt.", "r²SCAN+rVV10": 0.67, "CCSD(T) on a cluster": 0.73, "HSE06-D3(BJ)": 0.86, "rev-vdW-DF2": 0.66, "RPBE": 0.47, "ωB97M-V": 0.74}], "agreement": {"margin": 0.03, "all methods but CCSD(T) on a cluster and RPBE": {"on_each_member's_sign": {"agree": 2, "disagree": 0}, "on_each_pair's_order": {"agree": 1, "disagree": 0}}, "all methods": {"on_each_member's_sign": {"agree": 2, "disagree": 0}, "on_each_pair's_order": {"agree": 1, "disagree": 0}}, "HSE06-D3(BJ) against r²SCAN+rVV10": {"on_each_member's_sign": {"agree": 2, "disagree": 0}, "on_each_pair's_order": {"agree": 1, "disagree": 0}, "mean_difference": 0.07, "mean_absolute_difference_as_percent_of_the_mean_size": 29.6, "mean_absolute_difference_in_changes_between_members_as_percent_of_their_mean_size": 45.3}, "rev-vdW-DF2 against r²SCAN+rVV10": {"on_each_member's_sign": {"agree": 2, "disagree": 0}, "on_each_pair's_order": {"agree": 1, "disagree": 0}, "mean_difference": -0.015, "mean_absolute_difference_as_percent_of_the_mean_size": 3.7, "mean_absolute_difference_in_changes_between_members_as_percent_of_their_mean_size": 1.9}, "ωB97M-V against r²SCAN+rVV10": {"on_each_member's_sign": {"agree": 2, "disagree": 0}, "on_each_pair's_order": {"agree": 1, "disagree": 0}, "mean_difference": 0.025, "mean_absolute_difference_as_percent_of_the_mean_size": 11.1, "mean_absolute_difference_in_changes_between_members_as_percent_of_their_mean_size": 17.0}, "CCSD(T) on a cluster against r²SCAN+rVV10": {"on_each_member's_sign": {"agree": 2, "disagree": 0}, "on_each_pair's_order": {"agree": 1, "disagree": 0}, "mean_difference": -0.01, "mean_absolute_difference_as_percent_of_the_mean_size": 17.3, "mean_absolute_difference_in_changes_between_members_as_percent_of_their_mean_size": 26.4}, "RPBE against r²SCAN+rVV10": {"on_each_member's_sign": {"agree": 2, "disagree": 0}, "on_each_pair's_order": {"agree": 1, "disagree": 0}, "mean_difference": -0.075, "mean_absolute_difference_as_percent_of_the_mean_size": 30.9, "mean_absolute_difference_in_changes_between_members_as_percent_of_their_mean_size": 47.2}}}]}